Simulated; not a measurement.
{"formula": "FeCo", "space_group": "Imma", "property": "plasma frequency and Fermi velocity", "method": {"name": "r²SCAN", "program": "The DFT code and BoltzTraP2 26.3.1", "known_error": "In our tests on 28 metals, its plasma frequencies missed the measured ones by 13% in the median and were mostly too high, most of all in the magnets Fe and FeSn, at 1.7 and 2.6 times the measured."}, "notes": ["BoltzTraP2 interpolated the bands from 639 irreducible k-points. The sums over the Fermi surface are at 300 K, without spin–orbit coupling. The plasma frequency is Drude's, unscreened. All electrons are taken to have one mean free path λ, which isn't calculated. Correlations that make electrons heavier are left out.", "These are the figures of the magnetic order that is given, and can change much with that order.", "The remaining notes are on the crystal's structure and ground state.", "r²SCAN puts the magnetic metals Cr, Fe and Co too low in energy beside many of their compounds, so one that has been made can seem unstable, most of all where that element is among its competing phases.", "r²SCAN can give a metal moments that are too large, or that the real one lacks, and can choose the wrong order."], "structure": {"cell": {"a": 2.826, "b": 4.009, "c": 8.038}, "sites": [["Fe", "4e", 0, 0.25, 0.1222], ["Co", "4e", 0, 0.25, 0.6254]], "relaxed_in": "r²SCAN", "starting_structure": "a calculated one from the Alexandria database"}, "values": {"plasma_frequency_eV": 7.1, "rms_fermi_velocity_1e5_m_per_s": 6.96, "resistivity_times_mean_free_path_1e-16_ohm_m2": 8.37, "lowest_plasma_frequency_eV": 6.96, "highest_plasma_frequency_eV": 7.32, "resistivity_times_mean_free_path_along_best_axis_1e-16_ohm_m2": 7.97, "resistivity_times_mean_free_path_along_worst_axis_1e-16_ohm_m2": 8.99, "spin_polarisation_of_current_percent": 64}, "ground_state": {"method": "r²SCAN", "program": "dft", "energy_above_hull_meV_per_atom": 54, "magnetic_order": "ferromagnetic"}, "notes_on_the_results": {"notes": ["The plasma frequency is 7.32 eV along c, 7.01 along a and 6.96 along b, with a root mean square of 7.10.", "The resistivity times λ is 7.97 × 10⁻¹⁶ Ω m² along c, 8.20 along a and 8.99 along b, with a harmonic mean of 8.37.", "The mean plasma frequency is 6.42 eV for the majority spin and 3.02 eV for the minority spin, which add in squares. In these sums the two spins have 0.13 and 0.32 states per eV and atom, with root-mean-square velocities of 11.8 and 3.50 × 10⁵ m/s. With one relaxation time, the current's spin polarisation is 64%, in favour of the majority spin.", "The remaining notes are on the crystal's structure and ground state.", "The crystal lies 54 meV per atom above another structure of this formula, a measured one (COD 9004229) in space group Pm-3m."]}, "run_times": {"this_property": ["r²SCAN single point with band energies, 3 runs (4 atoms, 5,184 k-points, spin-polarised): from 17 s (bands at 249 k-points) to 29 s (bands at 639 k-points) on 16 vCPUs (AMD EPYC), summing to 63 s.", "BoltzTraP2, band interpolation and Boltzmann transport, 2 runs (4 atoms, 8 bands): 14 s (249 irreducible k-points) and 16 s (639 irreducible k-points) on 4 vCPUs (AMD EPYC).", "Together these used 19 vCPU-minutes."]}}